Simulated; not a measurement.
{"formula": "Cs3RbMn2Cl9", "space_group": "P-3m1", "property": "relaxed structure and formation energy", "method": {"name": "r²SCAN+U+rVV10 (U = 1.7 eV on Mn)", "program": "dft", "known_error": "On oxides and halides with a U in our tests, it missed measured formation enthalpies by 0.03 eV per atom and volumes by 2% on average. Its competing phases and elements may have used any of our builds. Put on one zero, their energies agreed within 0.13 meV per atom in nine of ten, but about one magnetic run in fifty ended in another state."}, "notes": ["A learned potential took the relaxation's first steps, and DFT finished it. No distortion of lower symmetry was looked for, except any that an order of spins or orbitals brings, so the crystal may be unstable against one.", "The hull is built from a list of measured and predicted phases of these elements, in the same method. Most of those were relaxed by a learned potential and then loosely by DFT, which in a few left the potential's cell as it was.", "The energies of the metals with a U, and of O₂, F₂ and Cl₂, each have a shift that is fitted to measured formation enthalpies.", "The states at the Fermi level are averaged over about 0.1 eV.", "A label such as Cs1 counts that element's sites, in the structure's order.", "The formation energy is relative to bcc Cs, bcc Rb, Mn's fitted energy and Cl₂'s fitted energy.", "Our list of phases has no other structure of this formula, so none was compared.", "r²SCAN+U+rVV10 can choose the wrong magnetic order, or give one to a crystal that really has none."], "caution": "Some of these results are doubtful; see the notes after them.", "values": {"formation_energy_eV_per_atom": -1.919, "energy_above_hull_meV_per_atom": 34, "band_gap_eV": 0.0, "states_at_fermi_level_per_eV_per_atom": 0.19, "unenhanced_sommerfeld_coefficient_mJ_per_K2_per_mol_of_atoms": 0.45, "density_g_per_cm3": 3.36, "volume_Å3_per_atom": 30.11, "magnetic_order": "ferromagnetic", "kind_of_order_is_decided_in_this_method": false, "net_moment_μB_per_formula_unit": 9.0, "dimensions_of_bonding": 3, "is_polar": false, "nearest_neighbours_Å": {"Mn–Cl": 2.39, "Rb–Cl": 3.07, "Cs–Cl": 3.58}, "neighbours": {"Cs1": "12 Cl (6 at 3.58 and 6 at 3.64 Å) [CsCl₁₂ cuboctahedron]", "Cs2": "9 Cl at 3.65 Å", "Rb": "6 Cl at 3.07 Å [RbCl₆ octahedron, angles 78 to 102°]", "Mn": "6 Cl (3 at 2.39 and 3 at 2.57 Å) [MnCl₆ octahedron]", "Cl1": "2 Mn at 2.57 Å (180° apart) and 4 Cs (2 at 3.64 and 2 at 3.65 Å)", "Cl2": "1 Mn at 2.39 Å, 1 Rb at 3.07 Å and 3 Cs (1 at 3.58 and 2 at 3.65 Å)"}, "lowest_mixture_of_other_formulas": [{"formula": "CsMnCl3", "space_group": "R-3m", "share_of_atoms": 0.333, "formation_energy_eV_per_atom": -1.982, "structure_is_from": "the Materials Project"}, {"formula": "Cs2MnCl6", "space_group": "Fm-3m", "share_of_atoms": 0.3, "formation_energy_eV_per_atom": -1.705, "structure_is_from": "the Materials Project"}, {"formula": "Cs2MnCl4", "space_group": "I4/mmm", "share_of_atoms": 0.233, "formation_energy_eV_per_atom": -2.071, "structure_is_from": "the Materials Project"}, {"formula": "RbCl", "space_group": "Pm-3m", "share_of_atoms": 0.133, "formation_energy_eV_per_atom": -2.226, "structure_is_from": "the Materials Project"}], "energy_above_that_mixture_meV_per_atom": 34}, "structure": {"cell": {"a": 7.279, "c": 9.845}, "sites": [["Cs", "1a", 0, 0, 0], ["Cs", "2d", "1/3", "2/3", 0.3026], ["Rb", "1b", 0, 0, 0.5], ["Mn", "2d", "1/3", "2/3", 0.8503], ["Cl", "3e", 0.5, 0, 0], ["Cl", "6i", 0.1759, 0.8241, 0.715]], "relaxed_in": "r²SCAN+U+rVV10 (U = 1.7 eV on Mn)", "before_relaxation": {"source": "a calculated one from the Alexandria database", "space_group": "P-3m1", "cell": {"a": 7.388, "c": 10.152}, "sites": [["Cs", "1a", 0, 0, 0], ["Cs", "2d", "1/3", "2/3", 0.2857], ["Rb", "1b", 0, 0, 0.5], ["Mn", "2d", "1/3", "2/3", 0.8494], ["Cl", "3e", 0.5, 0, 0], ["Cl", "6i", 0.1778, 0.8222, 0.7206]]}}, "notes_on_the_results": {"notes": ["Through its 6 Cl, Mn shares corners with 3 Mn (Mn–Cl–Mn 180°). That count leaves out Cs and Rb.", "The RbCl in the mixture lies 5 meV per atom below its usual form, which is in space group Fm-3m (COD 9009736).", "The magnetic order is undecided, since the lowest states are too close to rank with confidence.", "Occupations of the d shells' natural orbitals, out of 1 for each spin, with U = 1.7 eV on Mn: Mn, majority 1.00 × 3, 0.91 × 2 and minority 0.13 × 2, 0.04 × 3.", "The electrons with a U may settle in several states, and this is the lowest that a search found in this cell.", "Its Fermi level lies about 0.2 eV below a gap of about 3.3 eV, with 1 hole between them for every 15 atoms.", "The crystal comes out as a metal with its U, which suits insulators: a U favours moments, and an order of charges or orbitals that would open a gap can be missed."]}, "run_times": {"relaxation_and_ground_state": ["The learned potential PET-OMat, first guess at the structure, which DFT may not use (15 atoms): 9 s on 4 vCPUs (AMD EPYC).", "r²SCAN+U+rVV10 single point, 6 runs (15 atoms, spin-polarised): from 15 s (18 k-points, light settings) to 37 s (48 k-points, light settings) on 4 vCPUs (Intel Xeon), summing to 2.7 min.", "r²SCAN+U+rVV10 single point, 11 runs (spin-polarised): from 6 s (15 atoms, 4×4×4 k-mesh, light settings) to 37 s (60 atoms, 16 k-points, light settings) on 16 vCPUs, summing to 4.4 min.", "r²SCAN+U+rVV10 search for the lowest filling of the orbitals, 2 runs (15 atoms, 9 k-points, spin-polarised, light settings): 30 to 38 s each on 4 vCPUs (Intel Xeon).", "r²SCAN+U+rVV10 relaxation (15 atoms, 100 k-points, spin-polarised, 7 steps): 28 s on 16 vCPUs (Intel Xeon).", "r²SCAN+U+rVV10 single point with band energies, 2 runs (15 atoms, 288 k-points, spin-polarised): 32 s (bands at 6 k-points) and 51 s (bands at 74 k-points) on 16 vCPUs (Intel Xeon).", "Together these used 1.9 vCPU-hours."]}}